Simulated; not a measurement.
{"property": "core-level binding energies and their shifts (XPS)", "surface": "bare monoclinic HfO₂(001)", "species": "HBr (hydrogen bromide), after a reaction on the surface. It is split into Br (bonded to the surface's Hf) and H (bonded to the surface's O). Within the adsorbate 1 Br–H bond opened. Within the slab 1 Hf–O bond opened and 1 Hf–O bond formed.", "structure_from": "r²SCAN+rVV10 in our DFT code relaxed it, after a search with a learned potential. That search was for the whole adsorbate and met this product on the way, so other products may lie lower, and the barrier to it wasn't calculated. In that functional it lies at -3.11 eV from the clean slab and the free adsorbate.", "series": ["Core levels of the products of the adsorption of the hydrides of Ge, As, Se and Br on bare monoclinic HfO₂(001), changing the element", "Core levels of the products of the adsorption of the hydrogen halides on bare monoclinic HfO₂(001), changing the halogen", "Core levels of the products of the adsorption of HBr on bare HfO₂, changing its form and face", "Core levels of the products of the adsorption of HBr on monoclinic HfO₂(001), changing how the surface is ended"], "slab": "The slab was cut from the bulk crystal, with 4 trilayers, of which the lowest is held. Its back is bare and relaxed. Here its cell has 64 O, 32 Hf, Br and H in all, on 1.06 nm², which makes 0.95 of the added species per nm². The clean face is metastable, as a rearranged form of a slab of 96 atoms lies about 0.4 eV lower in r²SCAN+rVV10.", "definition": "A binding energy is the energy that takes one electron out of that atom's core shell, with the other electrons relaxed and the nuclei held, as in the main line of an X-ray photoelectron spectrum (XPS). It counts from the clean face's vacuum level, with the substrate's own lines held where they are on the clean face, as spectra are aligned in practice. A measured spectrum counts from the sample's Fermi level, and so lies several eV lower, so it's the distances between the lines here, the substrate's included, that compare with one. A shift is this line less the other, so that a positive one is a higher binding energy. Its initial-state part is the change in the depth of the shell's Kohn–Sham level without a hole, and its final-state part is the rest, which is negative where the hole is better screened. Satellites, multiplets and vibrations are left out.", "method": "Plane-wave PAW DFT in VASP 6.6.1, in r²SCAN, HSE06 and PBEsol, all on that one structure, with a cutoff of 450 eV, real-space projectors, Gaussian smearing of 0.05 eV, the Γ point, and the Coulomb kernel cut off across the vacuum. The PAW files are O, Hf_sv_GW, Br_GW and H. Each energy is the difference of two self-consistent total energies, with and without the hole (ΔSCF). The hole is spherical and has no spin, and the rest of the core is frozen. The runs have no spin. The electron leaves the slab. Our own classical correction turns the thin slab, with a hole in every cell, into a thick solid with one hole. It treats the hole as a charge in a layered dielectric (after Komsa and Pasquarello, Phys. Rev. Lett. 110, 095505, 2013), whose permittivity is the slab's own answer to a field in r²SCAN. With a hole the bands' fillings are held, with few or no empty bands, so VASP's warnings of too few bands and of their order are expected. The energy is minimised until a step gains under 3 meV, or for at most 16 steps (twice, if those still gain over 30), in PBEsol from the ground state's orbitals, and then in each other functional from the last one's. That aims at the state which grows out of the ground state, though where the hole pulls an empty level down, electrons can drift into it. Charges are Bader's, from critic2, and count the hole's own. They're only a rough guide to a shift, since a hole makes its atom's basin swell, and the border between two atoms of one element moves easily. So a species' gain of Bader electrons overstates what the hole draws from the slab, most of all where its atom is bonded to the surface. A bond here is a distance within about 0.4 Å of the sum of two covalent radii.", "scale": "The calculation gives only differences, so each functional is made to match one measured line of each element, which no shift depends on: Br 3d5/2 at 77.36 eV in HBr gas (as given by Beach, 1985); Hf 4f7/2 at 14.2 eV from the Fermi level in hafnium (as given by the X-Ray Data Booklet), with HSE06 made to match r²SCAN on HfCl4 gas instead; O 1s at 539.9 eV in H2O gas (as given by Ozaki et al., 2016). ", "known_errors": "Our lab check was on OH, water and small molecules on oxides, half of them on TiO₂. r²SCAN missed 14 measured shifts between two lines of one element in one sample by 0.30 eV on average, or 11% of their mean size (HSE06 by 0.31 eV and PBEsol by 0.29 eV), and by 1.1 at most, and had the right sign in 14 of the 14 of 0.2 eV or more. It missed 4 distances between lines of unlike elements by 0.34 eV on average, or 0.16% (HSE06 by 0.26 eV and PBEsol by 0.53 eV), and by 0.5 at most. That met our own marks. It had no case like this one, with such a species on this sort of substrate, so these values' errors may be larger. A transition metal's own line in a compound is less sure: r²SCAN missed 6 measured shifts of Ti, Cr, Fe and Co between gases by 0.45 eV on average, or 18% (HSE06 by 0.30 eV). The scale of Hf is set in a metallic crystal, and carries over to other materials less well. On such scales r²SCAN's binding energies of gases were off from measurements by -0.1 to +0.1 eV for Sn, -1.2 to -0.3 eV for Ti, -1.1 to -0.3 eV for Cr, +0.3 to +0.4 eV for Fe and +0.2 to +0.9 eV for Co (at most 0.3%), and no other element was tested. A distance between such a line and another element's has that error too, and shifts between like compounds should be surer. On the molecules by which we chose the PAW files, r²SCAN's shifts differed on average from those of all-electron PySCF, whose whole core relaxes, by 0.08 eV for Br (3%; 4 molecules; 0.01 eV in the final-state part alone), 0.04 eV for Hf (2%; 3 molecules; 0.25 eV in the final-state part alone) and 0.03 eV for O (2%; 8 molecules; 0.05 eV in the final-state part alone). In tests on a few insulators and semiconductors, a line moved by 0.03 eV on average and 0.16 at most with the holes twice as far apart, at the same coverage (21 holes, in PBEsol); by 0.03 eV on average and 0.10 at most with a thicker slab (9 holes, in PBEsol); by 0.01 eV on average and 0.08 at most with a finer k-mesh (15 holes, in PBEsol); by 0.03 eV on average and 0.13 at most with a cutoff of 600 eV and exact projectors (9 holes, in r²SCAN). Between our thin slabs of one compound, the distance of the substrate's own lines from each other varies by up to about 0.4 eV (0.7 in SrTiO₃). No shift of a surface species from a free molecule was checked against measurements, and such a one also has the error of the face's vacuum level. The lines are for this coverage, and include the field of the species in the other cells. In three PBEsol tests outside metals, a quarter of the coverage moved a line by 0.14 to 0.37 eV, or 14 to 27% of the species' change to the vacuum level. A line also depends on its structure: bonds 0.02 Å shorter moved one molecule's Hf 4f by 0.22 eV.", "substrate": {"about": "Its own lines are of a hole on one atom near the clean slab's middle, which is only 5 Å under its outermost atoms, moved by their initial-state shifts to the mean of that element's atoms there.", "binding_energy_eV": {"Hf 4f7/2": {"r²SCAN": 22.11, "HSE06": 22.1, "PBEsol": 21.76}, "O 1s": {"r²SCAN": 536.05, "HSE06": 536.04, "PBEsol": 536.18}}, "standard_deviation_of_those_atoms'_levels_in_r²SCAN_eV": {"Hf": 0.02, "O": 0.19}, "electronic_permittivity_in_the_slab's_middle_in_r²SCAN": 4.2, "change_of_the_vacuum_level_from_the_clean_face's_in_r²SCAN_eV": 0.3}, "lines": [{"line": "Br 3d5/2", "atom": "Br1", "which_is": "Br, bonded to Hf of the surface", "atoms_like_it_with_itself": 1, "bond_lengths_ang": {"surface Hf": [2.57]}, "hydrogen_bonds": ["accepted from O, 2.49 Å from the H"], "height_over_the_clean_face's_outermost_heavy_atom_ang": 1.1, "binding_energy_eV": {"r²SCAN": 74.71, "HSE06": 74.73, "PBEsol": 74.75}, "shifts": [{"from": "free HBr's Br bonded to H", "eV": {"r²SCAN": -2.65, "HSE06": -2.63, "PBEsol": -2.61}, "initial-state_part_in_r²SCAN_eV": -0.37, "final-state_part_in_r²SCAN_eV": -2.28}], "in_r²SCAN": {"bader_charge_without_and_with_the_hole_e": [-0.65, 0.09], "species'_gain_of_bader_electrons_with_the_hole": 0.26, "correction_for_the_hole's_images_already_included_eV": 3.13}}, {"line": "Hf 4f7/2", "atom": "Hf2", "which_is": "surface Hf bonded to 4 O, and to Br of the species", "atoms_like_it_with_itself": 1, "bond_lengths_ang": {"O": [1.91, 1.95, 2.08, 2.16], "species Br": [2.57]}, "height_over_the_clean_face's_outermost_heavy_atom_ang": -0.8, "binding_energy_eV": {"r²SCAN": 22.05, "HSE06": 22.03, "PBEsol": 21.72}, "shifts": [{"from": "the substrate's own line", "eV": {"r²SCAN": -0.07, "HSE06": -0.07, "PBEsol": -0.04}, "initial-state_part_in_r²SCAN_eV": -0.22, "final-state_part_in_r²SCAN_eV": 0.15}], "in_r²SCAN": {"bader_charge_without_and_with_the_hole_e": [2.49, 2.59], "correction_for_the_hole's_images_already_included_eV": 2.9}}, {"line": "O 1s", "atom": "O3", "which_is": "surface O bonded to H and 2 Hf", "atoms_like_it_with_itself": 1, "bond_lengths_ang": {"H": [0.97], "Hf": [2.08, 2.16]}, "hydrogen_bonds": ["donated to Br, 2.49 Å from the H"], "height_over_the_clean_face's_outermost_heavy_atom_ang": 0.1, "binding_energy_eV": {"r²SCAN": 537.48, "HSE06": 537.47, "PBEsol": 537.48}, "shifts": [{"from": "the substrate's own line", "eV": {"r²SCAN": 1.43, "HSE06": 1.42, "PBEsol": 1.3}, "initial-state_part_in_r²SCAN_eV": 0.44, "final-state_part_in_r²SCAN_eV": 0.99}], "in_r²SCAN": {"bader_charge_without_and_with_the_hole_e": [-1.32, -0.81], "correction_for_the_hole's_images_already_included_eV": 2.96}}, {"line": "Hf 4f7/2", "atom": "Hf4", "which_is": "surface Hf bonded to 6 O", "atoms_like_it_with_itself": 1, "bond_lengths_ang": {"O": [2.04, 2.04, 2.1, 2.13, 2.16, 2.25]}, "height_over_the_clean_face's_outermost_heavy_atom_ang": -0.9, "binding_energy_eV": {"r²SCAN": 22.15, "HSE06": 22.14, "PBEsol": 21.8}, "shifts": [{"from": "the substrate's own line", "eV": {"r²SCAN": 0.03, "HSE06": 0.04, "PBEsol": 0.05}, "initial-state_part_in_r²SCAN_eV": -0.16, "final-state_part_in_r²SCAN_eV": 0.19}], "in_r²SCAN": {"bader_charge_without_and_with_the_hole_e": [2.65, 2.79], "correction_for_the_hole's_images_already_included_eV": 2.84}}], "agreement_of_the_functionals": {"shifts_whose_sign_they_agree_on": 2, "shifts_whose_sign_they_disagree_on": 0, "other_shifts_within_0.1_eV_of_zero_in_one_or_more": 2, "their_mean_span": "0.05 eV, or 5% of the shifts' mean size"}, "clean_face's_top_atoms'_binding_energies_in_r²SCAN_eV": ["O bonded to 2 Hf, 0.3 Å deep: 535.15", "Hf bonded to 5 O, 0.9 Å deep: 22.14", "Hf bonded to 6 O, 1.1 Å deep: 21.97", "O bonded to 3 Hf, 1.7 Å deep: 536.33", "O bonded to 4 Hf, 2.0 Å deep: 536.36", "O bonded to 4 Hf, 2.6 Å deep: 536.13"], "structure": {"about": "In Å, with z along the outward normal. The atoms with lines are numbered, and the rest of the species and the slab's nearest atoms follow.", "cell_ang": [[10.179, 0.0, 0.0], [0.0, 10.368, 0.0], [0.0, 0.0, 22.0]], "atoms": ["Br1 0.00 0.00 0.00", "Hf2 -0.79 1.48 -1.95", "O3 3.03 -0.06 -1.03", "Hf4 4.51 1.21 -1.98", "H 2.45 0.27 -0.33", "O -1.90 2.75 -1.05", "O 0.69 2.53 -2.67", "O 5.78 2.60 -2.76", "O 3.40 2.69 -1.12", "O -1.28 -0.18 -3.11", "Hf 2.62 -1.63 -2.31", "O 6.19 0.05 -1.49", "O 4.00 -0.34 -3.34", "O -1.71 2.34 -3.70", "O 3.44 2.20 -3.69", "O 3.50 -2.98 -1.14", "Hf -2.96 3.90 -2.27", "Hf -0.13 3.38 -4.58", "O 1.52 -0.51 -3.94", "Hf 4.93 3.36 -4.56", "O -1.78 -2.73 -1.13", "Hf -2.38 0.79 -4.96", "Hf 2.73 0.75 -4.94", "Hf -2.82 -1.36 -2.25", "Hf 2.18 3.83 -2.19", "O -3.52 -0.64 -4.19"]}, "run_times": ["the ground state of a slab in VASP, in PBEsol and then r²SCAN and then HSE06, with its answer to a field (98 atoms): 1,479 s on 16 vCPUs (Intel Xeon).", "a core hole of a slab in VASP, in PBEsol and then r²SCAN and then HSE06, 4 runs (98 atoms): 1,002 to 1,376 s each on 16 vCPUs (AMD EPYC, Intel Xeon)."]}